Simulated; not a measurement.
{"material": "amorphous Zn₆₃Sn₂₂In₁₅ oxide", "nominal_atomic_percent": {"In": 6.54, "O": 56.43, "Sn": 9.59, "Zn": 27.45}, "how_its_cells_were_made": "The learned potential PET-MAD-S 1.6 cooled 6 melts of about 99 atoms (starting temperature 3000 to 4000 K) at 66 to 87 K/ps, with its pressure corrected to DFT's, to 45% of their starting temperature, and then to 300 K in a few ps. VASP, in r²SCAN+rVV10 without spin, then relaxed each glass's atoms and volume at 0 K. Springs kept the hot anions from pairing. So fast a quench leaves more disorder than a real glass has, and the composition may really crystallise or unmix.", "cell": "Number 3 of 6. One cell's values scatter about the glass's.", "atoms_in_the_cell": {"In": 8, "O": 57, "Sn": 9, "Zn": 27}, "structure": {"method": "A learned potential's quench, last relaxed in r²SCAN+rVV10 by our DFT code.", "cubic_cell_side_angstrom": 10.728, "positions_angstrom": {"In": [[9.09, 8.2, 0.27], [7.34, 5.29, 2.32], [7.19, 2.08, 4.48], [9.83, 3.04, 2.97], [4.2, 5.13, 1.11], [1.26, 4.13, 6.44], [1.4, 5.89, 9.14], [1.64, 7.77, 1.25]], "O": [[9.96, 8.01, 7.39], [10.7, 8.83, 2.05], [2.78, 6.26, 0.06], [8.37, 4.18, 8.93], [5.16, 3.78, 6.24], [3.5, 5.61, 3.02], [5.69, 2.01, 8.27], [8.05, 3.93, 3.82], [7.61, 5.47, 6.71], [3.42, 8.91, 0.22], [5.62, 4.49, 9.05], [0.11, 6.98, 10.53], [9.24, 1.38, 4.26], [7.98, 2.48, 6.42], [2.86, 1.94, 9.43], [1.04, 3.49, 2.18], [7.86, 7.22, 9.44], [10.25, 1.31, 1.77], [6.55, 6.42, 3.92], [7.96, 1.75, 10.29], [3.33, 9.42, 5.49], [3.49, 3.19, 1.03], [0.15, 1.7, 9.87], [4.55, 6.69, 5.64], [4.72, 9.95, 8.45], [9.88, 9.71, 9.82], [5.03, 0.74, 0.45], [10.69, 4.22, 4.63], [2.13, 0.58, 0.9], [8.53, 10.08, 1.45], [2.02, 10.17, 8.65], [1.77, 6.3, 5.17], [5.59, 0.9, 5.36], [5.77, 9.27, 2.84], [2.55, 3.62, 4.87], [0.0, 5.44, 7.6], [0.67, 6.2, 2.39], [8.97, 4.27, 1.3], [0.23, 2.61, 7.31], [6.73, 1.37, 2.53], [0.13, 10.72, 6.7], [5.21, 3.34, 3.68], [2.76, 4.57, 7.94], [3.05, 1.33, 6.49], [7.04, 8.62, 6.66], [5.24, 7.16, 8.56], [8.62, 9.35, 4.18], [2.95, 8.51, 2.79], [3.82, 1.08, 3.33], [6.1, 3.92, 1.16], [0.97, 10.71, 3.88], [2.51, 7.37, 8.04], [8.39, 7.12, 1.95], [0.77, 4.16, 10.22], [6.97, 9.81, 10.07], [5.62, 6.66, 0.93], [9.47, 6.88, 4.95]], "Sn": [[6.81, 3.69, 7.54], [1.6, 2.51, 0.44], [3.36, 0.03, 10.11], [1.67, 4.92, 3.57], [5.01, 2.21, 1.96], [9.46, 0.62, 0.07], [9.88, 10.47, 3.1], [4.08, 2.38, 5.08], [6.53, 8.68, 8.56]], "Zn": [[0.16, 9.48, 8.22], [8.93, 6.19, 8.1], [0.32, 6.95, 6.21], [3.14, 9.09, 7.38], [4.09, 3.28, 8.68], [9.72, 1.52, 6.21], [4.62, 8.16, 1.75], [3.86, 6.0, 7.24], [4.78, 10.19, 4.25], [1.43, 1.28, 8.07], [4.88, 0.64, 7.15], [2.41, 10.51, 2.65], [10.53, 5.26, 0.85], [8.9, 8.66, 5.93], [3.12, 7.63, 4.58], [6.48, 6.88, 5.89], [6.62, 10.44, 1.48], [7.67, 3.6, 10.68], [10.0, 7.34, 3.2], [3.72, 7.57, 9.64], [6.37, 0.92, 9.67], [8.87, 5.05, 5.19], [6.31, 6.05, 9.88], [1.75, 10.72, 5.59], [4.95, 5.19, 4.41], [7.31, 8.16, 3.31], [10.12, 3.35, 8.92]]}}, "density": {"method": "The volume that VASP's r²SCAN+rVV10 gave after the learned potential's quench.", "known_error": "It was 4% from the measured density (root mean square) in 45 oxide glasses and dense films.", "g_per_cm3": 6.27}, "thermal_conductivity": {"method": "Calculated by the harmonic theory of Allen and Feldman, in r²SCAN+rVV10 without spin, by our plane-wave PAW DFT code. That relaxed the cell's atoms again at its volume, to 0.003 eV/Å, and found its force constants by perturbation theory, at 500 eV and Γ. They were interpolated to 4×4×4 wavevectors, with the long-ranged forces of the Born charges. A mode's diffusivity sums its couplings to the others by the heat flux, and we gave that sum's delta function a Gaussian's standard deviation of 0.96 meV, which is four spacings of the lower half of the modes. The modes have Bose–Einstein statistics, and the structure is frozen at every temperature. Anharmonicity, the long free paths of sound waves, any electrons' heat and a film's interfaces are left out.", "known_error": "It usually reads low, and it failed its check on films. For about 55 bulk oxide glasses at room temperature, it gave a median 0.8 of the measured value, and 0.65 to 1.1 for eight in ten. About a quarter of those were measured as diffusivities, which we multiplied by our own heat capacities. For 19 oxide and nitride films the median was 0.8 too, but that range was 0.5 to 1.6, and it predicted the changes between one laboratory's films no better than assuming none. In–Zn and In–Ga–Zn oxides read 0.45 to 0.75, and no oxide of Hf or Zr could be checked. Other temperatures are nearly unchecked, and the cold values can be much lower still, as Si₃N₄'s was at 100 K.", "at_300_k_w_per_m_k": 0.868, "along_x_y_and_z_at_300_k_w_per_m_k": [0.818, 0.885, 0.9], "by_temperature_w_per_m_k": {"100 K": 0.506, "150 K": 0.653, "200 K": 0.753, "250 K": 0.821, "300 K": 0.868, "400 K": 0.923, "500 K": 0.953, "600 K": 0.97}}, "dielectric_response": {"method": "Perturbation theory in r²SCAN+rVV10 by our DFT code, on a shifted 2×2×2 mesh, with the ions' part from the harmonic modes at Γ. One soft mode can dominate that part in a cell.", "known_error": "These weren't themselves checked against measurements. In 356 oxide cells both constants were a median 2% above those of a method in VASP, whose static constant erred by about 25% against measured oxides. That one was 1.6 to 1.8 times too high for five of nine films with much La or Zr, and only 0.4 to 0.6 of the four highest measured constants, those of Nb₂O₅, SrTa₂O₆, LaLuO₃ and a bismuth borate.", "electronic_dielectric_constant": 4.35, "static_dielectric_constant": 15.6, "mean_born_charges_e": {"In": 3.26, "O": -2.1, "Sn": 4.0, "Zn": 2.14}}, "run_times": ["r²SCAN+rVV10 relaxation, perturbation theory with a field and Allen–Feldman sums in our DFT code (101 atoms): 568 s on 16 vCPUs (AMD EPYC)."]}